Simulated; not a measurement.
{"formula": "Cu2ZnSiS4", "space_group": "I-42m", "property": "doping limits", "method": {"name": "r²SCAN supercells of the charged native defects, at one k-point, corrected for their size, and set against HSE06's band edges", "program": "VASP 6.6.1, with our DFT code for the band edges and the permittivity, and pydefect 0.10.1 for the correction", "known_error": "Where two crystals' limits differed by 0.75 eV or more, the one with the lower value had reached the higher measured carrier density in 26 of 26 p-type pairs, mostly against three oxides, and 36 of 47 n-type ones, and in wide gaps the limits can be too hopeful by 0.7 eV or more."}, "notes": ["The limits are from vacancies of Cu, Zn, Si and S; the vacancy of a whole SiS₄ ion; interstitial Cu, Zn, Si and S; the antisites S on Cu, S on Zn, S on Si, Cu on S, Zn on S, Zn on Cu, Si on Cu, Si on Zn, Cu on Zn, Cu on Si, Zn on Si and Si on S. Net charges are in brackets, with any spin. With its electrons paired, each is taken at its usual charges, or, if it has none, at growing charges of both signs, up to one that is too great for it, and beyond 4 only as far as its ions' full charges lead. Unpaired electrons are tried where one of those states has a level for them. A listed state needn't be the defect's stable one anywhere in the gap, and at a high charge may include carriers that the host traps beside it. No molecular ion was calculated as an interstitial. The supercell has 48 atoms, and its images lie 9.8 Å apart. There, at one mean-value k-point, away from Γ, VASP relaxed 69 defect structures with PBEsol, and then, with r²SCAN, each defect's best at each charge that it held. A relaxation stops, often at its first step in the second functional, once it is predicted to gain under 4 meV more in the first or 8 meV in the second, and that gain is counted. One that runs out of steps may have up to 50 meV left. The size correction (after Kumagai and Oba) uses a static permittivity of 8.4 to 9.4 by axis.", "A limit is the Fermi level at which the first of these native defects costs nothing, and says nothing of whether a dopant dissolves or is shallow.", "Aligned by the mean electrostatic potential, HSE06's valence-band top lies 0.73 eV below r²SCAN's, and its conduction-band bottom 0.15 eV above r²SCAN's, whose gap is 1.67 eV with the supercell's settings. HSE06 can make a gap this wide too narrow, and both limits too hopeful. In our tests the limits were up to 0.7 eV too hopeful in main-group oxides and nitrides, and the gaps fell shortest in salts, while those of titanates and a tantalate were about right. The chemical potentials are bounded by the crystal's competing phases, calculated in our DFT code with r²SCAN at 0 K. Any lower form of its own formula is ignored.", "The remaining notes are on the crystal's structure and ground state.", "r²SCAN puts Cu's and Ag's filled d levels too high, so such a compound's gap is typically 0.6 to 1.1 eV too narrow, and can close."], "caution": "Some of these results are doubtful; see the notes after them.", "structure": {"cell": {"a": 5.225, "c": 10.486}, "sites": [["Cu", "4d", 0, 0.5, 0.25], ["Zn", "2a", 0, 0, 0], ["Si", "2b", 0, 0, 0.5], ["S", "8i", 0.2333, 0.2333, 0.3772]], "relaxed_in": "r²SCAN", "starting_structure": "a calculated one from the Alexandria database"}, "values": {"host_band_gap_eV": 2.54, "p_type_limit_above_valence_band_eV": 0.19, "n_type_limit_below_conduction_band_eV": 1.39, "growth_for_these_limits": "the best for each doping"}, "ground_state": {"method": "r²SCAN", "program": "our DFT code", "energy_above_hull_meV_per_atom": 0, "magnetic_order": "none"}, "notes_on_the_results": {"notes": ["p-type limit: 0.19 eV, counted from the valence-band top into the gap. With the Fermi level there, Zn on Cu (+) costs nothing. By HSE06's edges that is too near the edge to tell whether p-type doping is hindered. This is in the growth that favours p-type doping most, with chemical potentials, counted from the elements at 0 K, of −0.31 eV for Cu, −1.42 eV for Zn, −1.19 eV for Si and −0.55 eV for S, in equilibrium with solid SiS₂ from the Materials Project, solid ZnS from the Materials Project and solid Cu₃SiS₄ from Alexandria. The limit depends on how stable solid Cu₃SiS₄ really is, for which only a predicted structure was used.", "In that growth, with the Fermi level at the valence-band top, the formation energies, in the order in which the donors would pin it, are −0.19 eV for Zn on Cu (+), 0.79 eV for Si on Zn (2+), 1.56 eV for Si on Cu (3+), 1.93 eV for the S vacancy (2+), 1.03 eV for interstitial Cu (+), 2.14 eV for interstitial Zn (2+), 4.74 eV for the SiS₄ vacancy (4+), 2.38 eV for Si on Cu (2+, spin 1/2), 3.11 eV for Zn on S (2+), 3.30 eV for S on Si (2+), 1.65 eV for Si on Zn (+, spin 1/2), 3.65 eV for interstitial Si (2+), 2.50 eV for Cu on S (+), 2.86 eV for the S vacancy (+, spin 1/2), 2.87 eV for S on Cu (+), 3.22 eV for interstitial Zn (+, spin 1/2), 3.28 eV for S on Si (+, spin 1/2), 3.48 eV for Zn on S (+, spin 1/2) and 4.76 eV for interstitial Si (+, spin 1/2). Where a defect costs more at a greater charge, by these energies it never takes that charge with the Fermi level in the gap. Zn on Cu (+) has 4 S at 2.33 Å, where Cu had 4 S at 2.28 Å.", "n-type limit: 1.39 eV, counted from the conduction-band bottom into the gap. With the Fermi level there, Cu on Zn (−) costs nothing. This is in the growth that favours n-type doping most, with chemical potentials, counted from the elements at 0 K, of −0.06 eV for Cu, −0.92 eV for Zn, −0.18 eV for Si and −1.05 eV for S, in equilibrium with solid Cu₄Si from our own calculations, solid SiS₂ from the Materials Project and solid ZnS from the Materials Project. The limit depends on how stable solid Cu₄Si really is, for which only a predicted structure was used.", "In that growth, with the Fermi level at the conduction-band bottom, the formation energies, in the order in which the acceptors would pin it, are −1.39 eV for Cu on Zn (−), −1.22 eV for the Cu vacancy (−), −1.89 eV for the Zn vacancy (2−), −1.24 eV for Zn on Si (2−), −0.74 eV for Cu on Si (3−), −0.49 eV for Cu on Si (2−, spin 1/2), 0.00 eV for Zn on Si (−, spin 1/2), 0.66 eV for the Si vacancy (4−), 0.75 eV for the Si vacancy (3−, spin 1/2), 0.26 eV for the Zn vacancy (−, spin 1/2), 1.64 eV for the S vacancy (3−, spin 1/2), 1.11 eV for Si on S (2−), 1.23 eV for the S vacancy (2−), 2.00 eV for Cu on S (3−), 2.05 eV for Cu on S (2−, spin 1/2), 1.14 eV for the S vacancy (−, spin 1/2), 1.22 eV for Si on S (−, spin 1/2), 2.71 eV for interstitial S (2−), 2.79 eV for Zn on S (2−), 2.26 eV for Cu on S (−), 3.06 eV for Zn on S (−, spin 1/2) and 3.11 eV for interstitial S (−, spin 1/2). Where a defect costs more at a greater charge, by these energies it never takes that charge with the Fermi level in the gap. For Zn on S (4−) there is only a rough estimate from PBEsol, by which it would pin the Fermi level later. Cu on Zn (−) has 4 S at 2.31 Å, where Zn had 4 S at 2.35 Å.", "Interstitial Si (4+), interstitial Si (3+), S on Cu (3+), S on Cu (2+), S on Zn (4+), S on Zn (2+), S on Zn (3+), S on Zn (+), Cu on S (3+), Cu on S (2+), Zn on S (4+) and Zn on S (3+) are left out, since each doesn't hold that charge here, and takes electrons from the valence band or from distant atoms. Zn on S (3−) is left out, since it doesn't hold that charge here, and gives electrons to the conduction band or to distant atoms. Whether a defect holds a charge was tested only in PBEsol or r²SCAN, so a state that is left out might be held with the Fermi level between r²SCAN's band edge and HSE06's. The p-type limit lies beyond r²SCAN's own band edge, so such a state could pin the Fermi level sooner. A hole or an electron in a wide orbital that is made of a band's own states is taken to move with that band's edge from r²SCAN to HSE06. The formation energies above include that change, which is 0.73 eV for the Zn vacancy (−, spin 1/2).", "Another form of this crystal is 4 meV per atom lower, so this one may be unstable to a distortion that this supercell can't hold."]}, "run_times": {"this_property": ["Our DFT code, r²SCAN single point (8 atoms, 75 k-points): 6 s on 4 vCPUs (AMD EPYC).", "Our DFT code, HSE06 single point with band energies (8 atoms, 75 k-points, bands at 3 k-points): 46 s on 16 vCPUs (AMD EPYC).", "Our DFT code, r²SCAN single point with band energies (8 atoms, 147 k-points, bands at 4 k-points): 6 s on 4 vCPUs (AMD EPYC).", "Our DFT code, r²SCAN DFPT Γ-point phonons, permittivity and Born charges with their ground state (8 atoms, 5×5×5 k-mesh, further k-points of its own for the field's response): 24 s on 16 vCPUs (AMD EPYC).", "pydefect, finite-size charge corrections, 111 runs: 2 to 3 s each on 4 vCPUs, summing to 4.0 min.", "Its runs, timed or not, include those on the perfect crystal, and any on an element, but not those behind its hull of competing phases."]}}